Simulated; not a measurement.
{"formula": "TaSe3", "space_group": "P2_1/m", "property": "electric field gradients and quadrupole couplings", "method": {"name": "r²SCAN+rVV10", "program": "dft", "known_error": "In our tests on 74 crystals, 83 quadrupole couplings of various elements lay typically 10% from the measured ones, and within 25% four times in five, though small ones can be far off."}, "notes": ["The gradients are for atoms at rest. Vzz is the tensor's principal value of largest size. A coupling is the size of eQVzz/h, for the isotope's tabulated quadrupole moment Q (Stone, IAEA, INDC(NDS)-0833, 2021). A site's number counts its element's sites in the structure's order.", "Spin–orbit coupling is left out, which can move the gradients at and beside Ta. In our tests it moved some heavy elements' by next to nothing, and Bi's in Bi₂Se₃ by over half."], "caution": "Some of these results are doubtful; see the notes after them.", "structure": {"cell": {"a": 10.074, "b": 3.488, "c": 15.569, "beta": 108.06}, "sites": [["Ta", "2e", 0.0341, 0.25, 0.3823], ["Ta", "2e", 0.3346, 0.25, 0.0396], ["Ta", "2e", 0.3894, 0.25, 0.7056], ["Se", "2e", 0.123, 0.25, 0.5667], ["Se", "2e", 0.4068, 0.25, 0.2244], ["Se", "2e", 0.4623, 0.25, 0.9067], ["Se", "2e", 0.5811, 0.25, 0.4136], ["Se", "2e", 0.7567, 0.25, 0.5852], ["Se", "2e", 0.7762, 0.25, 0.2525], ["Se", "2e", 0.8249, 0.25, 0.0753], ["Se", "2e", 0.8386, 0.25, 0.9249], ["Se", "2e", 0.938, 0.25, 0.7373]], "relaxed_in": "r²SCAN+rVV10", "starting_structure": "a calculated one from the Materials Project"}, "values": {"sites": {"Ta1": {"Vzz_1e21_V_per_m2": 5.91, "asymmetry": 0.83, "Vzz_axis": "towards a neighbouring Se", "isotope": "181Ta", "quadrupole_coupling_size_MHz": 453, "highest_NQR_line_MHz": 90.0}, "Ta2": {"Vzz_1e21_V_per_m2": -7.35, "asymmetry": 0.49, "Vzz_axis": "at 42° to its shortest bond (to Se)", "isotope": "181Ta", "quadrupole_coupling_size_MHz": 563, "highest_NQR_line_MHz": 118}, "Ta3": {"Vzz_1e21_V_per_m2": -13.7, "asymmetry": 0.97, "Vzz_axis": "along b", "isotope": "181Ta", "quadrupole_coupling_size_MHz": 1048, "highest_NQR_line_MHz": 202}, "Se1": {"Vzz_1e21_V_per_m2": 6.47, "asymmetry": 0.87}, "Se2": {"Vzz_1e21_V_per_m2": -11.9, "asymmetry": 0.96}, "Se3": {"Vzz_1e21_V_per_m2": 6.31, "asymmetry": 0.71}, "Se4": {"Vzz_1e21_V_per_m2": 12.1, "asymmetry": 0.63}, "Se5": {"Vzz_1e21_V_per_m2": 45.7, "asymmetry": 0.06}, "Se6": {"Vzz_1e21_V_per_m2": 5.17, "asymmetry": 0.29}, "Se7": {"Vzz_1e21_V_per_m2": 43.5, "asymmetry": 0.05}, "Se8": {"Vzz_1e21_V_per_m2": 31.5, "asymmetry": 0.11}, "Se9": {"Vzz_1e21_V_per_m2": 16.8, "asymmetry": 0.23}}}, "ground_state": {"method": "r²SCAN+rVV10", "program": "dft", "energy_above_hull_meV_per_atom": 11, "magnetic_order": "none"}, "notes_on_the_results": {"notes": ["By Löwdin's projections, Ta1's d orbitals hold 3.84 electrons, and dxy + dx²−y² − (dxz + dyz)/2 − dz² is +0.05, with z along the axis of Vzz; Ta2's d orbitals hold 3.86 electrons, and dxy + dx²−y² − (dxz + dyz)/2 − dz² is −0.02, with z along the axis of Vzz; Ta3's d orbitals hold 3.73 electrons, and dxy + dx²−y² − (dxz + dyz)/2 − dz² is −0.16, with z along the axis of Vzz. These counts move charge from anions to cations, so they compare only between sites with like neighbours, and to about 0.03 electron. A positive imbalance makes Vzz more positive, but uneven p orbitals, which aren't counted, often outweigh it.", "At Se1, Se2, Se3, Se4, Se5, Se6, Se7, Se8 and Se9, a coarser mesh of k-points may change the gradient by up to a quarter, or by 0.04 × 10²¹ V/m² where it is small.", "Where the asymmetry is near 1, Vzz's sign and axis say little.", "The remaining notes are on the crystal's structure and ground state.", "The crystal lies 11 meV per atom above another structure of this formula, one from the Materials Project in space group P2_1/m too but with its atoms arranged differently."]}, "run_times": {"this_property": ["r²SCAN+rVV10 single point with electric field gradients, 2 runs (24 atoms): 36 s (168 k-points) and 70 s (390 k-points) on 16 vCPUs (AMD EPYC).", "r²SCAN+rVV10 single point (24 atoms, 168 k-points): 69 s on 16 vCPUs (Intel Xeon).", "Together these used 47 vCPU-minutes."]}}